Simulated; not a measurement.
{"formula": "TiPt6Al", "space_group": "P4/mmm", "property": "electric field gradients and quadrupole couplings", "method": {"name": "r²SCAN", "program": "dft", "known_error": "These runs use's own PAW data, which differ from the ground state's."}, "notes": ["The gradients are for atoms at rest. Vzz is the tensor's principal value of largest size. A coupling is the size of eQVzz/h, for the isotope's tabulated quadrupole moment Q (Stone, IAEA, INDC(NDS)-0833, 2021). A site's number counts its element's sites in the structure's order.", "Spin–orbit coupling is left out, which can move the gradients at and beside Pt. In our tests it moved some heavy elements' by next to nothing, and Bi's in Bi₂Se₃ by over half."], "caution": "Some of these results are doubtful; see the notes after them.", "structure": {"cell": {"a": 3.907, "c": 7.798}, "sites": [["Ti", "1a", 0, 0, 0], ["Pt", "1c", 0.5, 0.5, 0], ["Pt", "1d", 0.5, 0.5, 0.5], ["Pt", "4i", 0, 0.5, 0.2481], ["Al", "1b", 0, 0, 0.5]], "relaxed_in": "r²SCAN", "starting_structure": "a calculated one from the Alexandria database"}, "values": {"sites": {"Ti": {"Vzz_1e21_V_per_m2": 0.38, "asymmetry": 0.0, "isotope": "49Ti", "quadrupole_coupling_size_MHz": 2.26, "highest_NQR_line_MHz": 0.483}, "Pt1": {"Vzz_1e21_V_per_m2": -7.1, "asymmetry": 0.0, "Vzz_axis": "along c"}, "Pt2": {"Vzz_1e21_V_per_m2": -11.0, "asymmetry": 0.0, "Vzz_axis": "along c"}, "Pt3": {"Vzz_1e21_V_per_m2": -9.92, "asymmetry": 0.03, "Vzz_axis": "at right angles to c"}, "Al": {"Vzz_1e21_V_per_m2": 0.07, "asymmetry": 0.0, "isotope": "27Al", "quadrupole_coupling_size_MHz": 0.26, "highest_NQR_line_MHz": 0.078}}}, "ground_state": {"method": "r²SCAN", "program": "dft", "energy_above_hull_meV_per_atom": 0, "magnetic_order": "none"}, "notes_on_the_results": {"notes": ["By Löwdin's projections in the DFT code, Pt1's d orbitals hold 8.94 electrons, and dxy + dx²−y² − (dxz + dyz)/2 − dz² is +0.01, with z along the axis of Vzz; Pt2's d orbitals hold 8.99 electrons, and dxy + dx²−y² − (dxz + dyz)/2 − dz² is +0.05, with z along the axis of Vzz; Pt3's d orbitals hold 8.96 electrons, and dxy + dx²−y² − (dxz + dyz)/2 − dz² is +0.03, with z along the axis of Vzz. These counts move charge from anions to cations, so they compare only between sites with like neighbours, and to about 0.03 electron. A positive imbalance makes Vzz more positive, but uneven p orbitals, which aren't counted, often outweigh it.", "The gradient at Pt1, Pt2 and Pt3 is what is left of large parts that cancel.", "At Ti and Al, a coarser mesh of k-points may change the gradient by up to a quarter, or by 0.04 × 10²¹ V/m² where it is small.", "We haven't compared a gradient at Pt1, Pt2 and Pt3 with measurement, so the known error doesn't cover it."]}, "run_times": {"this_property": ["r²SCAN single point with electric field gradients (8 atoms, 3,150 k-points): 70 s on 4 vCPUs (Intel Xeon).", "r²SCAN single point with electric field gradients on a coarser k-mesh as a check (8 atoms, 1,536 k-points): 47 s on 4 vCPUs (Intel Xeon).", "r²SCAN single point (8 atoms, 810 k-points): 25 s on 4 vCPUs (AMD EPYC).", "Together these used 9.5 vCPU-minutes."]}}